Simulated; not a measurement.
{"step": "CH3CHCH2* → CH3CHCH* + H*", "face": "η₂-CuAl(001)", "about": "Part of a network of reactions for the thermal atomic layer deposition of CuAl on itself. The slab was cut from the crystal at rev-vdW-DF2's lattice (a = 12.064, b = 4.085, c = 6.914 Å), and is 11.3 Å thick, with its lowest 70% of atoms held and Al and Cu outermost. That cell is monoclinic, with β = 124.9°. In rev-vdW-DF2 it had the lowest surface energy of 43 endings of 6 low-index faces that aren't polar, each in its smallest cell, at chemical potentials midway between those of the film's equilibria with its two neighbouring solids. In rev-vdW-DF2's tests of this slab with Cl, CO and an adatom, a finer k-mesh than the energies' moved an energy of adsorption by up to 0.02 eV (1.6%), a wider cell (where the site was the same) by 0.01 eV (1.1%), and more held layers by 0.05 eV (3.6%), where the percentages are of those energies' mean size. The film is taken to be this form of the crystal, though it may grow in another, or be amorphous.", "method": "Plane-wave PAW DFT in our DFT code. rev-vdW-DF2 made the structures and vibrations, from starts that learned potentials proposed, and r²SCAN+rVV10, optB88-vdW and RPBE are single points on those structures. optB88-vdW is close kin to rev-vdW-DF2, so their agreement shows little, and RPBE has no dispersion, so it binds large fragments too weakly. A star marks what is adsorbed. Each fragment is alone in its cell on a clean face, where a film that grows is crowded and rough. Energies are electronic, with no zero-point energy unless they say so. The slab is Al60Cu55, with its lowest 80 atoms held, in a cell of 1.23 nm² by 30 Å, with a dipole correction. Its k-mesh is 2×2 shifted for structures and 3×3 shifted for energies, which are extrapolated from a Gaussian smearing of 0.2 eV. Each energy had a search for lower electronic states. rev-vdW-DF2's also tested for a magnet, and the other methods have spin only where it found one. Wavenumbers are with the slab held still, so by the reduced mass the stretch of a bond to one of its atoms is too low, by up to about half where that atom is much the lighter. Reactants and products are each at their lowest found, and apart, from runs that aren't among those timed here. Free molecules and solids were relaxed in rev-vdW-DF2 too, in cells and meshes of their own, and each method has one cutoff for them and the slab. Atoms count as bonded within 1.22 times the sum of their covalent radii plus 0.1 Å, and hollows of different stacking aren't told apart.", "search": "The learned potential PET-MAD began 18 scans and 40 guesses with the bonds half made, and refined the lowest, which it also tried at 24 other places. Another learned potential climbed from 32 copies of the lowest tops. DFT tried 4 of the lowest paths, and a lower one may exist. Moves between sites and conformers are taken to be faster than the step. One calculator jumped between all these structures, which is the likely cause of any warning on its trajectory's energy.", "known_errors": ["Against 15 barriers of small molecules on Ru, Rh, Ir and NiAl, derived from measurements (three are those of functionals that match molecular beams, one of them RPBE), the mean absolute error was 0.41 eV (46% of the mean size) in rev-vdW-DF2, 0.50 (55%) in r²SCAN+rVV10, 0.35 (39%) in optB88-vdW and 0.16 (18%) in RPBE. On average rev-vdW-DF2 put the 7 from the gas 0.56 eV (77%) too low, the 5 splittings on the surface 0.29 eV (31%) too low and the 3 recombinations 0.28 eV (22%) too high. In rev-vdW-DF2, 29 differences between them of over 0.2 eV (0.87 on average) were 58% off, and 86% had the right sign. So rev-vdW-DF2 missed our pass mark (0.2 eV and 25%, with differences under 50% off and 85% right in sign). RPBE met it. Trends between faces are barely tested. No measured case had a halogen, a precursor or a large ligand, or was on Mo or a silicide.", "A random 162 steps were searched again on PET-MAD alone, about three times as hard and from another seed. In rev-vdW-DF2 its top was over 0.1 eV lower (about 14% of a typical barrier) in 24, and that much higher in 11. Only 10 of the lower ones were converged saddles that lead to the products, and those were at most 0.5 eV lower.", "As a test of the program alone, VASP made r²SCAN+rVV10 single points on the same structures for 1099 steps of smaller fragments without spin. Its barriers differed from our DFT code's by a mean 0.004 eV (0.6% of their mean size), and by at most 0.03."], "outcome": "The top is a saddle that was converged on DFT's forces, with a negative curvature along its mode. DFT relaxations from its two sides gave the structures before and after it. Those could stop at 0.05 eV/Å, so either may be a shelf and no true minimum.", "top_above_the_reactants_eV": {"rev-vdW-DF2": 1.26, "r²SCAN+rVV10": 1.32, "optB88-vdW": 1.25, "RPBE": 1.3, "range": "0.07 eV, 5% of their mean size (0.07 eV without RPBE)"}, "top_above_the_free_molecule_eV": {"rev-vdW-DF2": -0.01, "r²SCAN+rVV10": 0.07, "optB88-vdW": -0.13, "RPBE": 0.73, "range": "0.86 eV, 366% of their mean size (0.20 eV without RPBE)", "signs": "differ"}, "reaction_energy_eV": {"rev-vdW-DF2": 0.72, "r²SCAN+rVV10": 0.74, "optB88-vdW": 0.69, "RPBE": 0.7, "range": "0.05 eV, 7% of their mean size (0.05 eV without RPBE)", "signs": "agree"}, "rates": {"about": "By transition-state theory, at kT/h over the highest in free energy of the top and the two sides, with no tunnelling, diffusion or count of equivalent paths. Where two fragments meet, a constant is per site, and is to be multiplied by both coverages. The adsorbate's atoms vibrate harmonically on a rigid slab, with imaginary modes and those under 50 cm⁻¹ raised to that, which understates the entropy of what is loosely bound.", "°C": [200, 300, 400], "forward": {"rev-vdW-DF2_zero_point_change_to_the_top_eV": -0.17, "rev-vdW-DF2_prefactor_over_the_top_at_300_°C_per_s": "1.4e+13", "log10_rate_constant_per_s": {"rev-vdW-DF2": [1.5, 3.6, 5.1], "r²SCAN+rVV10": [0.8, 3.0, 4.6], "optB88-vdW": [1.5, 3.6, 5.1], "RPBE": [1.0, 3.2, 4.8], "range": [0.7, 0.6, 0.5], "range_without_RPBE": [0.7, 0.6, 0.5]}}, "backward": {"rev-vdW-DF2_zero_point_change_to_the_top_eV": -0.05, "rev-vdW-DF2_prefactor_over_the_top_at_300_°C_per_s": "2.8e+12", "log10_rate_constant_per_s": {"rev-vdW-DF2": [7.2, 8.1, 8.8], "r²SCAN+rVV10": [6.7, 7.7, 8.4], "optB88-vdW": [6.9, 7.9, 8.6], "RPBE": [6.5, 7.6, 8.3], "range": [0.7, 0.5, 0.5], "range_without_RPBE": [0.5, 0.4, 0.4]}}, "from_the_gas": {"about": "Of an ideal gas that is trapped at every collision, and then either leaves or takes this step, on 15 sites a nm².", "collisions_per_site_and_s_at_10_Pa": [12000.0, 11000.0, 10000.0], "log10_chance_per_collision": {"rev-vdW-DF2": [-3.0, -3.2, -3.2], "r²SCAN+rVV10": [-3.9, -3.9, -3.9], "optB88-vdW": [-1.7, -2.1, -2.3], "RPBE": [-11.0, -9.7, -8.8], "range": [9.3, 7.6, 6.5], "range_without_RPBE": [2.2, 1.8, 1.6]}}}, "in_rev-vdW-DF2": {"apart": {"CH3CHCH2*": "C to 1 Al (×2)", "CH3CHCH*": "C to 2 Al; C to 1 Al", "H*": "H to 1 Al"}, "along_the_path": {"before": {"eV_against_the_top_on_the_structures_mesh": -1.24, "parting_C1–H3_Å": 1.11, "bonded": "C to 1 Al (×2)"}, "top": {"eV_against_the_top_on_the_structures_mesh": 0.0, "parting_C1–H3_Å": 1.87, "bonded": "C to 1 Al (×2); H to 1 Al"}, "after": {"eV_against_the_top_on_the_structures_mesh": -0.42, "parting_C1–H3_Å": 3.04, "bonded": "C to 2 Al; H to 1 Al; C to 1 Al"}}, "at_the_top": {"bonds_to_the_slab_Å": {"C1–Al(s)": [2.01], "H3–Al(s)": [1.68], "C4–Al(s)": [2.24]}, "own_bonds_Å": {"C1–H2": 1.1, "C1–C4": 1.4, "C4–H5": 1.11, "C4–C6": 1.51, "C6–H7": 1.1, "C6–H8": 1.1, "C6–H9": 1.1}, "bader_charge_e": -1.51, "bader_charges_e": {"C1": -0.61, "H2": 0.03, "H3": -0.56, "C4": -0.4, "H5": -0.0, "C6": 0.03, "H7": -0.01, "H8": 0.01, "H9": 0.0}, "work_function_eV": {"clean": 4.09, "with_it": 4.05}, "largest_move_of_a_slab_atom_Å": 0.48, "wavenumbers_cm-1": "625i 79 123 142 225 254 295 382 556 622 733 760 929 995 1006 1146 1169 1354 1359 1433 1437 1471 2818 2923 2979 2995 3000", "structure_Å": "C1 0.00 0.00 1.93; H2 0.62 -0.25 2.80; H3 0.67 -1.70 1.53; C4 -1.39 -0.05 2.11; H5 -1.90 0.84 1.67; C6 -2.03 -0.60 3.37; H7 -3.13 -0.56 3.32; H8 -1.74 -1.65 3.52; H9 -1.71 -0.04 4.26; Al(s) 0.74 0.78 0.23; Al(s) 0.92 -2.70 0.21; Al(s) -2.38 -0.74 0.23"}}, "notes": ["No barrier was sought between the gas and its adsorbed state."], "run_times": ["a search for a fragment's poses with the learned potential PET-MAD (124 atoms): 672 s on 16 vCPUs (AMD EPYC).", "a search for a step's saddles with the learned potential PET-MAD (124 atoms): 1,098 s on 16 vCPUs (AMD EPYC).", "rev-vdW-DF2 search for a saddle and its ends in our DFT code, with the learned potential PET-MAD choosing the steps, 2 runs (124 atoms): 598 to 2,154 s each on 16 vCPUs (AMD EPYC, Intel Xeon).", "rev-vdW-DF2 relaxation of a slab in our DFT code (115 atoms): 109 s on 16 vCPUs (Intel Xeon).", "rev-vdW-DF2 single point on a slab in our DFT code, with a search for lower electronic states, 3 runs (115 to 124 atoms): 36 to 580 s each on 16 vCPUs (AMD EPYC, Intel Xeon).", "r²SCAN+rVV10 single point on a slab in our DFT code, with a search for lower electronic states, 2 runs (115 to 124 atoms): 228 to 425 s each on 16 vCPUs (AMD EPYC, Intel Xeon).", "optB88-vdW single point on a slab in our DFT code, with a search for lower electronic states, 2 runs (115 to 124 atoms): 135 to 141 s each on 16 vCPUs (Intel Xeon).", "RPBE single point on a slab in our DFT code, with a search for lower electronic states, 2 runs (115 to 124 atoms): 85 to 223 s each on 16 vCPUs (AMD EPYC, Intel Xeon).", "searches for saddles and their ends with a learned potential, and not DFT (124 atoms): 24 s on one shared H100.", "rev-vdW-DF2 force constants of an adsorbate by finite differences in our DFT code, 2 runs (124 atoms): 1,109 to 1,320 s each on 16 vCPUs (Intel Xeon)."]}